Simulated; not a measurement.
{"material": "BeCo on ZnO(0001)", "family": "contacts to zinc oxide and gallium oxide", "design": {"semiconductor": "ZnO", "face": "(0001)", "contact": "BeCo"}, "name": "BeCo on ZnO(0001)", "semiconductor": "ZnO", "semiconductor_face": "(0001)", "contact": "BeCo", "contact_structure": "relaxed from COD 9008806", "contact_space_group": "Pm-3m", "spin": "parallel moments", "terminating_element": null, "segregated_element": null, "method": "Periodic cells of alternating semiconductor and contact, each with two interfaces and its own orientation of the contact, which takes the strain. The learned potential PET-MAD chose each cell's endings and arrangement. Our DFT code then relaxed all but the semiconductor's middle in r²SCAN (PAW, 480 eV). A barrier joins r²SCAN's Fermi level to the bulk's HSE06 band edges through the electrostatic potential in that middle, with spin–orbit coupling in the valence edge. It is the named face's, and the interface energy is the mean of that face's and the opposite one's. The interface energy is against the bulk semiconductor and the strained contact, whose strain energy is the learned potential's, at the chemical potentials given, which are in the middle of any range that is left free, and against the pure element for any added atoms. That with no reservoir has each cell at the potentials that favour it least, of those that the two crystals allow. A relaxation has settled once its forces are under 0.12 eV/Å and the next step promises under 0.03 eV, or once they are under 0.35 eV/Å and two steps have gained under 0.03 eV.", "check_against_measurements": {"summary": "This method failed its comparison with measurements on such contacts. Against published electron barriers of 28 contacts on ZnO and β-Ga₂O₃, it was 0.57 eV off (root mean square), and 0.28 eV too low on average. The difference between two contacts was 0.75 eV off, which is worse than the 0.25 eV of predicting none, as it makes barriers vary with the metal far more than measured ones do. Compounds and interface energies are unchecked. That comparison came before the search was made to favour stoichiometric faces, and a rerun of most of its cases was still worse than predicting none. The calculated gaps of ZnO and β-Ga₂O₃ are only 2.50 and 4.19 eV, against a measured 3.35 (as quoted in Allen's thesis, University of Canterbury, 2008) and 4.88 (as quoted by Mock et al., Physical Review B 96, 245205, 2017), so hole barriers are probably too low. So these values are this method's, and aren't known to be a real contact's.", "properties": {}}, "notes": ["on this polar face the barrier is rough, as the potential's slope in the semiconductor's middle is followed in a straight line to the face", "every interface is clean and at 0 K; the search lets the outer 3 to 4 Å of each crystal mix, which for a reactive metal can take up most or all of the contact, as that may be only 11 Å thick", "the search is short and can miss the lowest arrangement, and the barriers have no image lowering or band bending", "the k-mesh is shifted to leave out the zone's centre, so states at a band's very edge aren't sampled; a negative barrier means that the Fermi level lies in the band, and its size is rough", "VASP supplied the band edges' small steps from the k-mesh to the true extrema, and the spin–orbit shift", "in choosing the cells, any more or less O than a stoichiometric face has was priced at whichever end of the semiconductor's range of chemical potentials favours it least", "the learned potential has no spin; in r²SCAN the moments were set parallel and no other order was tried, though the real crystal may be antiferromagnetic or nonmagnetic", "the search could add or remove outer atoms, so the element that meets the contact needn't be the one that usually ends this face"], "caution": "Some of these results are doubtful; see the notes after them.", "electron_barrier_eV": -1.1, "hole_barrier_eV": 3.6, "hse06_band_gap_eV": 2.5, "interface_energy_J_per_m2": -0.75, "interface_energy_with_no_reservoir_J_per_m2": 0.7, "values_are": "means over the cells", "cells_without_a_result": 0, "barrier_standard_error_eV": 0.22, "barrier_standard_error_is": "from these cells' scatter", "chemical_potentials_against_the_elements_eV": {"Zn": -1.64, "O": -1.64, "Be": -0.19, "Co": -0.19}, "cells": [{"contact_face": "(111)", "contact_strains_percent": [2.8, 2.8], "area_angstrom2": 36.3, "formula": "Be29Co24O36Zn33", "electron_barrier_eV": -1.54, "hole_barrier_eV": 4.04, "interface_energy_J_per_m2": -0.64, "rough_electron_barrier_at_the_opposite_face_eV": 0.6, "depth_of_the_deepest_atom_whose_bonding_differs_from_the_bulks_angstrom": 5.1, "k_mesh": [6, 6, 1], "largest_force_eV_per_angstrom": 0.079, "relaxation_settled": true, "thickest_mixed_layer_angstrom": 2.6, "contact_atoms": 53, "contact_atoms_over_3.6_angstrom_from_the_semiconductors": 28, "structure_from_the_learned_potential": {"lattice_angstrom": [[6.478, 0.0, 0.0], [-3.239, 5.61, 0.0], [-2.683, 1.605, 35.452]], "species": ["Be", "Be", "Be", "Co", "Co", "Co", "Be", "Be", "Be", "Co", "Co", "Co", "Be", "Be", "O", "O", "O", "O", "Zn", "Zn", "Zn", "Be", "O", "O", "O", "O", "Zn", "Zn", "Zn", "Zn", "O", "O", "O", "O", "Zn", "Zn", "Zn", "Zn", "O", "O", "O", "O", "Zn", "Zn", "Zn", "Zn", "O", "O", "O", "O", "Zn", "Zn", "Zn", "Zn", "O", "O", "O", "O", "Zn", "Zn", "Zn", "Zn", "O", "O", "O", "O", "Zn", "Zn", "Zn", "Zn", "Zn", "Zn", "Zn", "O", "Zn", "O", "O", "Be", "O", "Zn", "O", "Be", "O", "O", "Be", "Zn", "Be", "Be", "O", "Co", "Co", "Co", "Be", "Be", "Be", "Co", "Co", "Co", "Be", "Be", "Be", "Co", "Co", "Co", "Be", "Be", "Be", "Co", "Co", "Co", "Be", "Be", "Be", "Co", "Co", "Co", "Be", "Be", "Be", "Co", "Co", "Co"], "cartesian_positions_angstrom": [[4.082, 1.775, -14.617], [-2.431, 5.528, -14.634], [0.833, 3.62, -14.594], [2.978, 3.652, -13.944], [-0.242, 5.508, -13.902], [-0.264, 1.765, -13.782], [1.824, 5.542, -13.248], [1.868, 1.61, -13.225], [-1.134, 3.698, -13.192], [3.945, 2.213, -12.438], [-2.582, 5.234, -12.414], [1.218, 3.475, -12.319], [-0.185, 5.585, -11.883], [-0.574, 1.473, -11.644], [0.065, 0.413, -10.586], [-1.374, 2.41, -10.554], [1.316, 2.827, -10.438], [-0.048, 5.588, -10.388], [-1.657, 4.434, -10.177], [1.73, 4.77, -10.061], [3.088, 1.933, -10.062], [0.107, 1.943, -9.745], [-1.654, 4.605, -8.216], [0.033, 1.884, -8.183], [3.206, 1.889, -8.118], [1.655, 4.718, -8.108], [-0.039, 5.592, -7.568], [4.852, 2.765, -7.495], [-3.19, 5.617, -7.494], [1.624, 2.86, -7.465], [0.012, 0.007, -5.54], [4.86, 2.795, -5.542], [-0.012, 5.606, -5.582], [1.617, 2.817, -5.517], [1.612, 4.697, -4.906], [3.234, 1.855, -4.905], [-1.613, 4.667, -4.899], [0.002, 1.871, -4.89], [1.619, 4.675, -2.929], [3.239, 1.87, -2.929], [-1.619, 4.675, -2.929], [0.0, 1.87, -2.929], [0.0, 0.0, -2.296], [4.858, 2.805, -2.296], [0.0, 5.61, -2.296], [1.619, 2.805, -2.296], [0.0, 0.0, -0.316], [4.858, 2.805, -0.316], [0.0, 5.61, -0.316], [1.619, 2.805, -0.316], [1.619, 4.675, 0.316], [3.239, 1.87, 0.316], [-1.619, 4.675, 0.316], [0.0, 1.87, 0.316], [1.619, 4.675, 2.296], [3.239, 1.87, 2.296], [-1.619, 4.675, 2.296], [0.0, 1.87, 2.296], [0.0, 0.0, 2.929], [4.858, 2.805, 2.929], [0.0, 5.61, 2.929], [1.619, 2.805, 2.929], [-0.039, -0.005, 4.935], [4.868, 2.789, 4.948], [0.045, 5.612, 4.92], [1.594, 2.822, 4.951], [1.585, 4.67, 5.715], [3.222, 1.866, 5.478], [-1.601, 4.693, 5.394], [0.003, 1.852, 5.504], [1.637, 3.113, 7.915], [4.784, 2.926, 7.931], [-0.131, 5.724, 8.167], [3.191, 1.94, 7.508], [2.968, 5.295, 7.734], [-1.645, 4.747, 7.382], [0.039, 1.813, 7.712], [-0.235, 1.532, 9.304], [-0.173, 5.51, 10.083], [-1.948, 5.417, 11.827], [-0.183, 0.094, 9.734], [0.156, 4.011, 10.251], [-0.95, 2.82, 9.824], [1.632, 3.432, 10.056], [2.74, 4.456, 10.562], [3.522, 1.272, 11.456], [-1.433, 2.987, 11.316], [1.561, 2.97, 11.659], [-0.003, 3.428, 11.942], [-2.954, 7.25, 12.934], [0.403, 5.087, 13.003], [3.42, 3.406, 12.628], [-0.945, 3.419, 13.512], [2.543, 5.257, 13.527], [-0.821, 7.128, 13.521], [1.325, 7.079, 14.048], [1.417, 3.361, 14.292], [-1.866, 5.287, 14.217], [-2.977, 7.098, 15.035], [0.29, 5.281, 15.07], [3.568, 3.373, 14.92], [-0.788, 7.135, 15.715], [-0.78, 3.381, 15.676], [2.463, 5.232, 15.709], [-1.848, 5.252, 16.431], [1.383, 7.114, 16.348], [1.369, 3.386, 16.462], [3.547, 3.373, 17.152], [0.306, 5.257, 17.192], [-2.944, 7.117, 17.173], [-0.789, 7.126, 17.892], [-0.774, 3.382, 17.881], [2.472, 5.239, 17.902], [-1.852, 5.245, 18.645], [1.378, 7.116, 18.613], [1.382, 3.384, 18.645], [3.541, 3.377, 19.384], [0.309, 5.253, 19.36], [-2.942, 7.117, 19.338], [-0.79, 7.13, 20.072], [-0.784, 3.366, 20.078], [2.477, 5.251, 20.097]]}, "structure_relaxed_in_r2scan": {"lattice_angstrom": [[6.478, 0.0, 0.0], [-3.239, 5.61, 0.0], [-2.624, 1.63, 35.697]], "species": ["Be", "Be", "Be", "Co", "Co", "Co", "Be", "Be", "Be", "Co", "Co", "Co", "Be", "Be", "O", "O", "O", "O", "Zn", "Zn", "Zn", "Be", "O", "O", "O", "O", "Zn", "Zn", "Zn", "Zn", "O", "O", "O", "O", "Zn", "Zn", "Zn", "Zn", "O", "O", "O", "O", "Zn", "Zn", "Zn", "Zn", "O", "O", "O", "O", "Zn", "Zn", "Zn", "Zn", "O", "O", "O", "O", "Zn", "Zn", "Zn", "Zn", "O", "O", "O", "O", "Zn", "Zn", "Zn", "Zn", "Zn", "Zn", "Zn", "O", "Zn", "O", "O", "Be", "O", "Zn", "O", "Be", "O", "O", "Be", "Zn", "Be", "Be", "O", "Co", "Co", "Co", "Be", "Be", "Be", "Co", "Co", "Co", "Be", "Be", "Be", "Co", "Co", "Co", "Be", "Be", "Be", "Co", "Co", "Co", "Be", "Be", "Be", "Co", "Co", "Co", "Be", "Be", "Be", "Co", "Co", "Co"], "cartesian_positions_angstrom": [[4.03, 1.693, -14.744], [-2.464, 5.554, -14.701], [0.674, 3.57, -14.795], [2.836, 3.646, -13.909], [-0.278, 5.433, -13.946], [-0.301, 1.764, -13.837], [1.729, 5.67, -13.29], [1.796, 1.483, -13.351], [-1.203, 3.633, -13.269], [3.842, 2.083, -12.625], [-2.595, 5.188, -12.516], [1.12, 3.358, -12.4], [-0.226, 5.645, -11.909], [-0.678, 1.453, -11.598], [-0.01, 0.394, -10.548], [-1.362, 2.433, -10.463], [1.326, 2.825, -10.396], [-0.051, 5.589, -10.415], [-1.675, 4.438, -10.216], [1.71, 4.757, -10.026], [3.103, 1.949, -10.082], [0.089, 1.944, -9.717], [-1.667, 4.606, -8.214], [0.043, 1.878, -8.139], [3.205, 1.879, -8.107], [1.635, 4.721, -8.063], [-0.063, 5.591, -7.571], [4.851, 2.763, -7.515], [-3.196, 5.614, -7.496], [1.631, 2.853, -7.465], [0.008, 0.005, -5.524], [4.856, 2.793, -5.537], [-0.022, 5.604, -5.566], [1.616, 2.817, -5.498], [1.606, 4.698, -4.917], [3.232, 1.856, -4.914], [-1.621, 4.662, -4.906], [-0.002, 1.872, -4.9], [1.619, 4.675, -2.929], [3.239, 1.87, -2.929], [-1.619, 4.675, -2.929], [0.0, 1.87, -2.929], [0.0, 0.0, -2.296], [4.858, 2.805, -2.296], [0.0, 5.61, -2.296], [1.619, 2.805, -2.296], [0.0, 0.0, -0.316], [4.858, 2.805, -0.316], [0.0, 5.61, -0.316], [1.619, 2.805, -0.316], [1.619, 4.675, 0.316], [3.239, 1.87, 0.316], [-1.619, 4.675, 0.316], [0.0, 1.87, 0.316], [1.619, 4.675, 2.296], [3.239, 1.87, 2.296], [-1.619, 4.675, 2.296], [0.0, 1.87, 2.296], [0.0, 0.0, 2.929], [4.858, 2.805, 2.929], [0.0, 5.61, 2.929], [1.619, 2.805, 2.929], [-0.03, 0.005, 4.927], [4.862, 2.799, 4.968], [0.065, 5.604, 4.927], [1.6, 2.805, 4.938], [1.611, 4.651, 5.684], [3.222, 1.856, 5.501], [-1.593, 4.711, 5.401], [0.002, 1.86, 5.513], [1.591, 3.234, 7.91], [4.741, 2.979, 7.938], [-0.509, 5.947, 8.376], [3.138, 1.995, 7.529], [2.884, 5.327, 7.719], [-1.699, 4.802, 7.385], [0.031, 1.881, 7.695], [-0.26, 1.585, 9.28], [-0.248, 5.538, 10.177], [-1.986, 5.455, 11.925], [-0.219, 0.136, 9.668], [0.121, 4.039, 10.292], [-0.996, 2.858, 9.798], [1.599, 3.505, 9.999], [2.728, 4.514, 10.566], [3.45, 1.301, 11.58], [-1.501, 3.028, 11.297], [1.564, 3.014, 11.635], [-0.014, 3.432, 11.897], [-2.916, 7.339, 13.03], [0.584, 5.115, 13.186], [3.388, 3.451, 12.634], [-1.004, 3.481, 13.461], [2.713, 5.306, 13.609], [-0.788, 7.203, 13.639], [1.383, 7.107, 14.096], [1.433, 3.41, 14.499], [-1.755, 5.332, 14.317], [-2.957, 7.01, 15.189], [0.282, 5.401, 15.266], [3.71, 3.412, 14.933], [-0.757, 7.242, 15.85], [-0.682, 3.38, 15.683], [2.492, 5.16, 15.803], [-1.788, 5.275, 16.527], [1.457, 7.11, 16.375], [1.326, 3.384, 16.725], [3.587, 3.322, 17.26], [0.351, 5.334, 17.36], [-3.007, 7.096, 17.334], [-0.924, 7.108, 18.046], [-0.688, 3.47, 17.926], [2.492, 5.143, 18.035], [-1.872, 5.209, 18.736], [1.378, 7.146, 18.72], [1.371, 3.362, 18.819], [3.466, 3.462, 19.606], [0.222, 5.16, 19.53], [-2.842, 7.07, 19.552], [-0.721, 7.086, 20.231], [-0.808, 3.309, 20.178], [2.367, 5.289, 20.242]]}}, {"contact_face": "(110)", "contact_strains_percent": [1.2, -4.2], "area_angstrom2": 72.7, "formula": "Be65Co53O72Zn68", "electron_barrier_eV": -0.96, "hole_barrier_eV": 3.46, "interface_energy_J_per_m2": -0.03, "rough_electron_barrier_at_the_opposite_face_eV": 0.07, "k_mesh": [4, 4, 1], "largest_force_eV_per_angstrom": 0.499, "relaxation_settled": false, "thickest_mixed_layer_angstrom": 2.3, "contact_atoms": 118, "contact_atoms_over_3.6_angstrom_from_the_semiconductors": 68, "structure_from_the_learned_potential": {"lattice_angstrom": [[-6.478, 5.61, 0.0], [-6.478, -5.61, 0.0], [-2.816, 1.141, 36.793]], "species": ["Be", "Co", "Be", "Be", "Co", "Co", "Co", "Co", "Co", "Co", "Be", "Be", "Be", "Be", "Be", "Co", "Co", "Be", "Be", "Be", "Be", "Be", "Zn", "Co", "Be", "Be", "O", "O", "O", "O", "O", "O", "O", "O", "Zn", "Zn", "Zn", "Zn", "Zn", "Be", "Zn", "Zn", "O", "O", "O", "O", "O", "O", "O", "O", "Zn", "Zn", "Zn", "Zn", "Zn", "Zn", "Zn", "Zn", "O", "O", "O", "O", "O", "O", "O", "O", "Zn", "Zn", "Zn", "Zn", "Zn", "Zn", "Zn", "Zn", "O", "O", "O", "O", "O", "O", "O", "O", "Zn", "Zn", "Zn", "Zn", "Zn", "Zn", "Zn", "Zn", "O", "O", "O", "O", "O", "O", "O", "O", "Zn", "Zn", "Zn", "Zn", "Zn", "Zn", "Zn", "Zn", "O", "O", "O", "O", "O", "O", "O", "O", "Zn", "Zn", "Zn", "Zn", "Zn", "Zn", "Zn", "Zn", "O", "O", "O", "O", "O", "O", "O", "O", "Zn", "Zn", "Zn", "Zn", "Zn", "Zn", "Zn", "Zn", "Zn", "Zn", "Zn", "Zn", "Zn", "Zn", "O", "O", "O", "O", "O", "O", "O", "O", "Zn", "Zn", "Be", "Zn", "Be", "Zn", "Zn", "O", "O", "O", "O", "O", "O", "O", "Be", "Be", "O", "Be", "Zn", "Be", "Be", "Co", "Be", "Be", "Co", "Co", "Co", "Co", "Co", "Be", "Co", "Co", "Co", "Co", "Be", "Be", "Be", "Be", "Co", "Be", "Be", "Be", "Be", "Be", "Be", "Be", "Be", "Be", "Be", "Be", "Co", "Co", "Co", "Co", "Co", "Co", "Co", "Co", "Be", "Be", "Be", "Be", "Be", "Be", "Be", "Be", "Co", "Co", "Co", "Co", "Co", "Co", "Co", "Co", "Be", "Be", "Be", "Be", "Be", "Be", "Be", "Be", "Co", "Co", "Co", "Co", "Co", "Co", "Co", "Co", "Be", "Be", "Be", "Be", "Be", "Be", "Be", "Be", "Co", "Co", "Co", "Co", "Co", "Co", "Co", "Co"], "cartesian_positions_angstrom": [[-9.59, -2.207, -14.329], [-3.101, -2.216, -14.067], [-7.131, -1.44, -14.086], [-2.266, -0.135, -14.095], [-5.559, -2.938, -14.048], [-8.006, -3.607, -14.008], [-3.838, 1.284, -13.975], [-6.307, 0.656, -13.974], [-8.828, -0.164, -13.914], [-7.2, 4.029, -13.912], [-4.763, -0.806, -13.973], [-7.997, 1.949, -13.919], [-6.366, -5.061, -13.855], [-10.373, 1.328, -13.934], [-5.411, 2.745, -13.909], [-11.159, -0.797, -13.836], [-9.692, -2.568, -12.376], [-4.484, -2.619, -12.3], [-7.43, 0.303, -12.278], [-4.98, 1.066, -12.232], [-5.894, 4.318, -12.137], [-2.204, 1.02, -12.181], [-6.94, -2.759, -12.13], [-11.35, 0.902, -11.985], [-2.387, -2.086, -11.934], [-9.444, -0.385, -11.579], [-3.822, -1.481, -11.568], [-8.052, 0.209, -10.908], [-6.092, 3.948, -10.69], [-9.499, -1.725, -10.608], [-5.073, 1.021, -10.71], [-1.821, 0.794, -10.726], [-8.377, 2.888, -10.626], [-6.716, -1.965, -10.376], [-9.888, 1.721, -10.168], [-6.669, 2.044, -10.158], [-5.061, -0.892, -10.144], [-3.361, 1.911, -10.078], [-6.173, -3.904, -10.03], [-8.02, -1.141, -9.94], [-1.358, -0.915, -9.961], [-11.2, -0.512, -9.957], [-8.094, -0.945, -8.318], [-9.735, 1.852, -8.188], [-6.518, 1.879, -8.19], [-4.84, -0.931, -8.2], [-3.265, 1.89, -8.151], [-6.463, -3.788, -8.109], [-11.299, -0.91, -8.068], [-1.594, -0.926, -8.053], [-6.489, 0.003, -7.566], [-8.086, -2.801, -7.554], [-8.137, 2.784, -7.502], [-4.905, 2.805, -7.511], [-3.244, 0.015, -7.505], [-4.849, -2.792, -7.506], [-9.638, -0.004, -7.493], [-6.45, 5.599, -7.395], [-8.097, -2.795, -5.583], [-9.693, -0.002, -5.541], [-4.858, -2.794, -5.547], [-6.482, -0.002, -5.596], [-8.106, 2.796, -5.537], [-3.244, 0.007, -5.542], [-4.866, 2.799, -5.545], [0.005, 0.0, -5.46], [-3.235, 1.878, -4.91], [-11.312, -0.947, -4.897], [-6.484, -3.72, -4.899], [-8.078, -0.941, -4.899], [-9.726, 1.868, -4.897], [-4.866, -0.923, -4.907], [-6.484, 1.86, -4.907], [-1.636, -0.946, -4.897], [-3.239, 1.87, -2.929], [-11.336, -0.935, -2.929], [-6.478, -3.74, -2.929], [-8.097, -0.935, -2.929], [-9.716, 1.87, -2.929], [-4.858, -0.935, -2.929], [-6.478, 1.87, -2.929], [-1.619, -0.935, -2.929], [-8.097, -2.805, -2.296], [-9.716, 0.0, -2.296], [-4.858, -2.805, -2.296], [-6.478, 0.0, -2.296], [-8.097, 2.805, -2.296], [-3.239, 0.0, -2.296], [-4.858, 2.805, -2.296], [0.0, 0.0, -2.296], [-8.097, -2.805, -0.316], [-9.716, 0.0, -0.316], [-4.858, -2.805, -0.316], [-6.478, 0.0, -0.316], [-8.097, 2.805, -0.316], [-3.239, 0.0, -0.316], [-4.858, 2.805, -0.316], [0.0, 0.0, -0.316], [-3.239, 1.87, 0.316], [-11.336, -0.935, 0.316], [-6.478, -3.74, 0.316], [-8.097, -0.935, 0.316], [-9.716, 1.87, 0.316], [-4.858, -0.935, 0.316], [-6.478, 1.87, 0.316], [-1.619, -0.935, 0.316], [-3.239, 1.87, 2.296], [-11.336, -0.935, 2.296], [-6.478, -3.74, 2.296], [-8.097, -0.935, 2.296], [-9.716, 1.87, 2.296], [-4.858, -0.935, 2.296], [-6.478, 1.87, 2.296], [-1.619, -0.935, 2.296], [-8.097, -2.805, 2.929], [-9.716, 0.0, 2.929], [-4.858, -2.805, 2.929], [-6.478, 0.0, 2.929], [-8.097, 2.805, 2.929], [-3.239, 0.0, 2.929], [-4.858, 2.805, 2.929], [0.0, 0.0, 2.929], [-8.034, -2.81, 4.944], [-9.678, -0.03, 5.023], [-4.777, -2.715, 4.877], [-6.517, 0.011, 4.952], [-8.134, 2.76, 4.954], [-3.266, 0.052, 4.953], [-4.872, 2.798, 5.002], [-0.046, -0.075, 4.855], [-3.187, 1.916, 5.55], [-11.35, -0.917, 5.361], [-6.385, -3.767, 5.516], [-8.044, -0.988, 5.666], [-9.741, 1.845, 5.551], [-4.892, -0.86, 5.538], [-6.519, 1.856, 5.574], [-1.689, -0.975, 5.453], [-3.231, 0.066, 8.076], [-5.08, -2.922, 7.492], [-6.47, -5.235, 7.49], [-8.08, 2.95, 8.282], [-9.769, -0.033, 8.088], [-4.984, 2.807, 7.996], [-6.595, 1.872, 7.61], [-3.305, 1.963, 7.598], [-8.111, -0.91, 7.718], [-1.562, -0.853, 7.454], [-9.738, 1.932, 7.939], [-4.966, -0.918, 7.657], [-11.518, -0.892, 8.122], [-6.589, -3.534, 8.523], [-8.328, -2.698, 8.547], [-6.559, 0.084, 8.44], [-11.689, -0.786, 9.818], [-4.447, -1.115, 9.905], [-6.458, -3.758, 10.083], [-1.881, -0.446, 10.08], [-9.928, 1.701, 10.144], [-12.912, 0.207, 10.238], [-10.228, -0.202, 10.261], [-8.002, -3.148, 10.497], [-5.071, -2.988, 10.581], [-5.445, 3.355, 10.486], [-6.23, 0.73, 10.455], [-8.224, 2.39, 10.664], [-5.182, 1.868, 10.854], [-7.48, 1.166, 11.386], [-3.859, 1.462, 11.494], [-2.348, 1.684, 11.602], [-7.975, -1.719, 11.8], [-10.086, -0.362, 11.782], [-8.414, 3.482, 11.841], [-3.405, -0.399, 11.884], [-4.518, -2.365, 11.949], [-5.828, 3.928, 11.893], [-5.932, -0.608, 11.92], [-0.684, 0.133, 12.033], [-8.678, -0.008, 13.347], [-3.894, 1.389, 13.482], [-11.234, -0.718, 13.55], [-10.381, 1.371, 13.63], [-7.139, 4.069, 13.641], [-7.903, -3.545, 13.665], [-3.121, -2.169, 13.634], [-5.606, -2.82, 13.684], [-9.562, -2.093, 13.656], [-2.23, -0.044, 13.726], [-4.709, -0.746, 13.719], [-7.978, 2.068, 13.697], [-6.315, 0.784, 13.667], [-5.484, 2.802, 13.796], [-6.312, -4.949, 13.868], [-7.069, -1.347, 13.814], [-5.056, 1.078, 15.447], [-8.361, 3.816, 15.476], [-2.7, 1.722, 15.427], [-5.924, 4.521, 15.466], [-6.716, -3.179, 15.546], [-9.922, -0.359, 15.35], [-4.316, -2.481, 15.48], [-7.565, 0.318, 15.421], [-4.264, 3.159, 15.479], [-1.077, 0.318, 15.556], [-8.338, -1.786, 15.482], [-11.565, 1.031, 15.514], [-5.896, -1.039, 15.543], [-9.174, 1.721, 15.467], [-3.484, -0.36, 15.486], [-6.739, 2.418, 15.528], [-5.499, 2.795, 17.307], [-2.294, -0.037, 17.354], [-9.549, -2.119, 17.32], [-6.312, -4.925, 17.356], [-7.136, -1.432, 17.328], [-10.358, 1.385, 17.343], [-4.671, -0.704, 17.361], [-7.963, 2.07, 17.328], [-11.166, -0.718, 17.27], [-7.95, -3.535, 17.314], [-8.749, -0.025, 17.273], [-5.503, -2.816, 17.336], [-6.314, 0.675, 17.292], [-3.093, -2.131, 17.297], [-3.886, 1.391, 17.306], [-7.136, 4.186, 17.306], [-5.906, 4.545, 19.083], [-2.671, 1.742, 19.149], [-9.945, -0.364, 19.08], [-6.737, -3.185, 19.166], [-7.536, 0.327, 19.1], [-4.279, -2.461, 19.181], [-5.096, 1.027, 19.14], [-8.377, 3.808, 19.105], [-11.58, 1.048, 19.165], [-8.344, -1.778, 19.142], [-9.16, 1.732, 19.167], [-5.914, -1.083, 19.158], [-6.726, 2.43, 19.129], [-3.47, -0.364, 19.187], [-4.295, 3.133, 19.131], [-1.07, 0.323, 19.171], [-6.339, -4.945, 20.989], [-9.569, -2.128, 20.926], [-10.379, 1.387, 21.013], [-7.151, -1.443, 20.934], [-7.915, 2.088, 20.958], [-4.691, -0.713, 20.952], [-5.507, 2.784, 20.922], [-2.254, -0.01, 21.085], [-5.517, -2.834, 21.025], [-8.741, -0.011, 20.952], [-3.067, -2.11, 21.04], [-6.332, 0.674, 20.964], [-7.171, 4.175, 20.887], [-3.865, 1.386, 20.994], [-11.151, -0.698, 20.885], [-7.949, -3.547, 21.018]]}, "structure_relaxed_in_r2scan": {"lattice_angstrom": [[-6.478, 5.61, 0.0], [-6.478, -5.61, 0.0], [-2.818, 1.044, 36.89]], "species": ["Be", "Co", "Be", "Be", "Co", "Co", "Co", "Co", "Co", "Co", "Be", "Be", "Be", "Be", "Be", "Co", "Co", "Be", "Be", "Be", "Be", "Be", "Zn", "Co", "Be", "Be", "O", "O", "O", "O", "O", "O", "O", "O", "Zn", "Zn", "Zn", "Zn", "Zn", "Be", "Zn", "Zn", "O", "O", "O", "O", "O", "O", "O", "O", "Zn", "Zn", "Zn", "Zn", "Zn", "Zn", "Zn", "Zn", "O", "O", "O", "O", "O", "O", "O", "O", "Zn", "Zn", "Zn", "Zn", "Zn", "Zn", "Zn", "Zn", "O", "O", "O", "O", "O", "O", "O", "O", "Zn", "Zn", "Zn", "Zn", "Zn", "Zn", "Zn", "Zn", "O", "O", "O", "O", "O", "O", "O", "O", "Zn", "Zn", "Zn", "Zn", "Zn", "Zn", "Zn", "Zn", "O", "O", "O", "O", "O", "O", "O", "O", "Zn", "Zn", "Zn", "Zn", "Zn", "Zn", "Zn", "Zn", "O", "O", "O", "O", "O", "O", "O", "O", "Zn", "Zn", "Zn", "Zn", "Zn", "Zn", "Zn", "Zn", "Zn", "Zn", "Zn", "Zn", "Zn", "Zn", "O", "O", "O", "O", "O", "O", "O", "O", "Zn", "Zn", "Be", "Zn", "Be", "Zn", "Zn", "O", "O", "O", "O", "O", "O", "O", "Be", "Be", "O", "Be", "Zn", "Be", "Be", "Co", "Be", "Be", "Co", "Co", "Co", "Co", "Co", "Be", "Co", "Co", "Co", "Co", "Be", "Be", "Be", "Be", "Co", "Be", "Be", "Be", "Be", "Be", "Be", "Be", "Be", "Be", "Be", "Be", "Co", "Co", "Co", "Co", "Co", "Co", "Co", "Co", "Be", "Be", "Be", "Be", "Be", "Be", "Be", "Be", "Co", "Co", "Co", "Co", "Co", "Co", "Co", "Co", "Be", "Be", "Be", "Be", "Be", "Be", "Be", "Be", "Co", "Co", "Co", "Co", "Co", "Co", "Co", "Co", "Be", "Be", "Be", "Be", "Be", "Be", "Be", "Be", "Co", "Co", "Co", "Co", "Co", "Co", "Co", "Co"], "cartesian_positions_angstrom": [[-9.561, -2.16, -14.423], [-3.025, -2.198, -14.152], [-7.088, -1.386, -14.152], [-2.24, -0.142, -14.075], [-5.505, -2.943, -14.115], [-7.959, -3.544, -14.071], [-3.786, 1.339, -13.989], [-6.259, 0.718, -13.98], [-8.833, -0.163, -13.891], [-7.162, 4.012, -13.967], [-4.752, -0.798, -14.048], [-8.004, 1.903, -13.834], [-6.44, -5.062, -13.784], [-10.251, 1.4, -13.858], [-5.385, 2.753, -13.873], [-11.151, -0.742, -13.753], [-9.93, -2.493, -12.448], [-4.441, -2.57, -12.362], [-7.384, 0.271, -12.292], [-5.029, 1.008, -12.217], [-5.983, 4.292, -12.081], [-2.112, 1.102, -12.204], [-6.864, -2.688, -12.179], [-11.3, 0.829, -12.021], [-2.429, -2.074, -11.954], [-9.344, -0.384, -11.528], [-3.854, -1.532, -11.439], [-7.955, 0.184, -10.875], [-6.082, 3.931, -10.626], [-9.461, -1.732, -10.554], [-5.051, 1.019, -10.68], [-1.818, 0.827, -10.725], [-8.362, 2.881, -10.655], [-6.715, -2.015, -10.361], [-9.922, 1.767, -10.204], [-6.69, 2.002, -10.156], [-5.081, -0.908, -10.096], [-3.354, 1.918, -10.063], [-6.224, -3.965, -10.078], [-7.988, -1.169, -9.91], [-1.381, -0.922, -9.985], [-11.156, -0.515, -9.964], [-8.074, -0.953, -8.292], [-9.738, 1.858, -8.195], [-6.523, 1.874, -8.172], [-4.846, -0.938, -8.156], [-3.268, 1.882, -8.126], [-6.474, -3.806, -8.114], [-11.291, -0.912, -8.054], [-1.601, -0.923, -8.063], [-6.488, 0.005, -7.55], [-8.081, -2.812, -7.555], [-8.145, 2.788, -7.516], [-4.909, 2.807, -7.519], [-3.244, 0.01, -7.501], [-4.866, -2.818, -7.517], [-9.634, 0.003, -7.51], [-6.448, 5.588, -7.406], [-8.097, -2.799, -5.573], [-9.689, -0.002, -5.544], [-4.86, -2.803, -5.544], [-6.481, -0.004, -5.575], [-8.108, 2.796, -5.54], [-3.242, 0.003, -5.531], [-4.868, 2.798, -5.54], [0.007, -0.006, -5.461], [-3.238, 1.878, -4.91], [-11.308, -0.945, -4.901], [-6.484, -3.728, -4.9], [-8.081, -0.943, -4.898], [-9.725, 1.867, -4.9], [-4.864, -0.931, -4.907], [-6.486, 1.864, -4.907], [-1.631, -0.947, -4.897], [-3.239, 1.87, -2.929], [-11.336, -0.935, -2.929], [-6.478, -3.74, -2.929], [-8.097, -0.935, -2.929], [-9.716, 1.87, -2.929], [-4.858, -0.935, -2.929], [-6.478, 1.87, -2.929], [-1.619, -0.935, -2.929], [-8.097, -2.805, -2.296], [-9.716, 0.0, -2.296], [-4.858, -2.805, -2.296], [-6.478, 0.0, -2.296], [-8.097, 2.805, -2.296], [-3.239, 0.0, -2.296], [-4.858, 2.805, -2.296], [0.0, 0.0, -2.296], [-8.097, -2.805, -0.316], [-9.716, 0.0, -0.316], [-4.858, -2.805, -0.316], [-6.478, 0.0, -0.316], [-8.097, 2.805, -0.316], [-3.239, 0.0, -0.316], [-4.858, 2.805, -0.316], [0.0, 0.0, -0.316], [-3.239, 1.87, 0.316], [-11.336, -0.935, 0.316], [-6.478, -3.74, 0.316], [-8.097, -0.935, 0.316], [-9.716, 1.87, 0.316], [-4.858, -0.935, 0.316], [-6.478, 1.87, 0.316], [-1.619, -0.935, 0.316], [-3.239, 1.87, 2.296], [-11.336, -0.935, 2.296], [-6.478, -3.74, 2.296], [-8.097, -0.935, 2.296], [-9.716, 1.87, 2.296], [-4.858, -0.935, 2.296], [-6.478, 1.87, 2.296], [-1.619, -0.935, 2.296], [-8.097, -2.805, 2.929], [-9.716, 0.0, 2.929], [-4.858, -2.805, 2.929], [-6.478, 0.0, 2.929], [-8.097, 2.805, 2.929], [-3.239, 0.0, 2.929], [-4.858, 2.805, 2.929], [0.0, 0.0, 2.929], [-8.115, -2.753, 4.909], [-9.692, 0.014, 4.934], [-4.829, -2.797, 4.937], [-6.492, -0.006, 4.94], [-8.123, 2.778, 4.898], [-3.254, -0.006, 4.96], [-4.889, 2.807, 4.942], [-0.013, 0.022, 4.947], [-3.228, 1.891, 5.472], [-11.312, -0.91, 5.472], [-6.492, -3.675, 5.463], [-8.099, -0.917, 5.623], [-9.707, 1.863, 5.602], [-4.892, -0.939, 5.553], [-6.526, 1.861, 5.528], [-1.626, -0.986, 5.481], [-3.213, 0.038, 7.932], [-4.856, -2.892, 8.136], [-6.504, -5.54, 7.775], [-8.132, 2.749, 8.442], [-9.704, -0.005, 8.272], [-4.911, 2.826, 7.844], [-6.563, 1.926, 7.541], [-3.244, 1.932, 7.499], [-8.09, -0.906, 7.656], [-1.587, -1.056, 7.509], [-9.693, 1.843, 7.612], [-4.955, -0.943, 7.641], [-11.317, -0.902, 7.495], [-6.524, -3.64, 7.44], [-8.132, -2.772, 8.262], [-6.538, 0.108, 8.245], [-11.692, -0.732, 10.072], [-4.412, -0.906, 9.873], [-6.366, -3.811, 10.307], [-1.861, -0.444, 9.968], [-9.877, 1.568, 11.597], [-12.854, 0.286, 9.838], [-10.207, -0.32, 10.141], [-7.794, -3.122, 10.189], [-4.99, -3.056, 10.266], [-5.587, 3.387, 10.358], [-6.217, 0.782, 10.194], [-8.287, 2.387, 10.478], [-5.147, 1.912, 10.558], [-7.465, 1.195, 11.089], [-3.77, 1.59, 11.016], [-2.299, 1.773, 11.256], [-7.706, -1.849, 11.841], [-9.949, -0.729, 11.601], [-8.365, 3.513, 11.706], [-3.366, -0.262, 11.832], [-4.773, -2.213, 11.695], [-5.859, 3.796, 11.868], [-5.913, -0.334, 11.901], [-0.808, 0.048, 12.034], [-8.688, 0.036, 13.174], [-3.827, 1.385, 13.449], [-11.224, -0.715, 13.388], [-10.473, 1.346, 13.716], [-7.137, 4.004, 13.603], [-7.986, -3.592, 13.59], [-3.254, -2.207, 13.43], [-5.75, -2.801, 13.54], [-9.551, -2.016, 13.538], [-2.31, -0.196, 13.765], [-4.741, -0.704, 13.717], [-8.122, 2.092, 13.608], [-6.335, 0.955, 13.625], [-5.366, 2.885, 13.784], [-6.297, -4.971, 13.825], [-7.032, -1.152, 13.813], [-4.995, 1.143, 15.402], [-8.483, 3.768, 15.354], [-2.677, 1.648, 15.483], [-5.813, 4.56, 15.386], [-6.735, -3.253, 15.544], [-9.916, -0.36, 15.249], [-4.359, -2.483, 15.399], [-7.686, 0.289, 15.343], [-4.189, 3.164, 15.45], [-1.073, 0.237, 15.505], [-8.304, -1.831, 15.399], [-11.57, 1.027, 15.484], [-5.931, -0.977, 15.616], [-9.198, 1.72, 15.42], [-3.539, -0.389, 15.49], [-6.749, 2.431, 15.498], [-5.416, 2.87, 17.28], [-2.313, -0.102, 17.308], [-9.512, -2.12, 17.312], [-6.289, -4.954, 17.268], [-7.196, -1.529, 17.351], [-10.349, 1.367, 17.305], [-4.623, -0.722, 17.408], [-8.065, 2.012, 17.33], [-11.137, -0.708, 17.253], [-7.963, -3.618, 17.363], [-8.734, -0.05, 17.243], [-5.512, -2.843, 17.324], [-6.302, 0.693, 17.281], [-3.111, -2.158, 17.265], [-3.879, 1.379, 17.355], [-7.144, 4.136, 17.224], [-5.908, 4.439, 19.063], [-2.646, 1.766, 19.272], [-9.946, -0.393, 19.085], [-6.709, -3.05, 19.164], [-7.607, 0.323, 19.172], [-4.299, -2.37, 19.103], [-5.037, 1.044, 19.298], [-8.393, 3.715, 19.074], [-11.634, 1.054, 19.21], [-8.349, -1.78, 19.15], [-9.259, 1.714, 19.198], [-5.915, -0.998, 19.117], [-6.735, 2.373, 19.068], [-3.39, -0.354, 19.216], [-4.272, 3.108, 19.112], [-1.023, 0.313, 19.171], [-6.35, -5.01, 21.126], [-9.562, -2.087, 20.908], [-10.373, 1.301, 21.171], [-7.116, -1.352, 20.887], [-7.967, 2.059, 20.943], [-4.706, -0.597, 20.904], [-5.524, 2.82, 20.874], [-2.246, 0.049, 21.111], [-5.479, -2.854, 21.031], [-8.749, -0.03, 20.989], [-3.143, -2.114, 21.095], [-6.341, 0.73, 21.037], [-7.242, 4.156, 20.912], [-3.838, 1.436, 21.105], [-11.178, -0.704, 20.872], [-7.876, -3.521, 21.103]]}}, {"contact_face": "(210)", "contact_strains_percent": [-2.5, -5.6], "area_angstrom2": 54.5, "formula": "Be45Co39O55Zn47", "electron_barrier_eV": -0.81, "hole_barrier_eV": 3.31, "interface_energy_J_per_m2": -1.56, "rough_electron_barrier_at_the_opposite_face_eV": 0.8, "k_mesh": [6, 4, 1], "largest_force_eV_per_angstrom": 0.094, "relaxation_settled": true, "thickest_mixed_layer_angstrom": 1.7, "contact_atoms": 84, "contact_atoms_over_3.6_angstrom_from_the_semiconductors": 50, "structure_from_the_learned_potential": {"lattice_angstrom": [[0.0, 5.61, 0.0], [-9.716, 0.0, 0.0], [4.43, -0.684, 34.782]], "species": ["Co", "Co", "Co", "Co", "Be", "Be", "Be", "Be", "Co", "Co", "Co", "Co", "Be", "Be", "Be", "Be", "Co", "Co", "Co", "Be", "Be", "Be", "Zn", "O", "O", "O", "O", "O", "O", "Zn", "Zn", "Zn", "Zn", "Be", "O", "O", "O", "O", "O", "O", "Zn", "Zn", "Zn", "Zn", "Zn", "Zn", "O", "O", "O", "O", "O", "O", "Zn", "Zn", "Zn", "Zn", "Zn", "Zn", "O", "O", "O", "O", "O", "O", "Zn", "Zn", "Zn", "Zn", "Zn", "Zn", "O", "O", "O", "O", "O", "O", "Zn", "Zn", "Zn", "Zn", "Zn", "Zn", "O", "O", "O", "O", "O", "O", "Zn", "Zn", "Zn", "Zn", "Zn", "Zn", "O", "O", "O", "O", "O", "O", "Zn", "Zn", "Zn", "Zn", "Zn", "Zn", "Zn", "Zn", "O", "O", "O", "Zn", "O", "Zn", "O", "Zn", "O", "Zn", "Be", "Be", "O", "O", "O", "Be", "O", "O", "Be", "Be", "O", "O", "Co", "Be", "Co", "Co", "Co", "Be", "Be", "Be", "Co", "Co", "Co", "Co", "Be", "Be", "Be", "Be", "Co", "Co", "Co", "Co", "Be", "Be", "Be", "Be", "Co", "Co", "Co", "Co", "Be", "Be", "Be", "Be", "Co", "Co", "Co", "Co", "Be", "Be", "Be", "Be", "Co", "Co", "Co", "Co", "Be", "Be", "Be", "Be", "Co", "Co", "Co", "Co", "Be", "Be", "Be", "Be"], "cartesian_positions_angstrom": [[-1.14, 2.133, -14.894], [-8.425, 2.11, -14.88], [-3.589, 2.069, -14.878], [-5.964, 2.085, -14.842], [-4.776, 3.748, -14.308], [-7.216, 3.772, -14.264], [-2.391, 3.769, -14.235], [-9.633, 3.758, -14.216], [-3.643, 5.515, -13.745], [-5.948, 5.457, -13.697], [-8.431, 5.476, -13.69], [-1.149, 5.443, -13.672], [-2.321, 1.55, -13.28], [-7.222, 1.563, -13.207], [-9.648, 1.576, -13.179], [-4.722, 1.608, -12.871], [-5.947, 3.304, -12.512], [-1.219, 3.224, -12.434], [-8.381, 3.233, -12.397], [-2.435, 5.282, -12.027], [-7.194, 5.213, -11.967], [-9.638, 5.168, -11.912], [-4.857, 5.202, -11.439], [-4.905, 2.109, -11.335], [-3.042, 5.516, -10.655], [-1.594, 2.772, -10.636], [-6.91, 5.551, -10.509], [-8.171, 3.122, -10.473], [-9.552, 5.462, -10.394], [-6.602, 1.894, -10.161], [-3.272, 1.854, -10.146], [-9.652, 1.832, -10.07], [-1.536, 4.544, -9.792], [-8.135, 4.677, -9.799], [-6.473, 1.894, -8.221], [-3.253, 1.874, -8.212], [-8.108, 4.676, -8.203], [-9.714, 1.865, -8.103], [-4.85, 4.674, -8.172], [-1.605, 4.662, -7.916], [-6.422, -0.01, -7.611], [-4.869, 2.868, -7.558], [-3.323, 5.602, -7.514], [-8.072, 2.816, -7.512], [-1.647, 2.733, -7.439], [-9.66, 0.009, -7.433], [-6.484, 0.008, -5.593], [-8.088, 2.812, -5.549], [-3.248, 0.012, -5.526], [-4.865, 2.803, -5.564], [0.018, 0.003, -5.485], [-1.625, 2.791, -5.491], [-8.066, 4.678, -4.901], [0.014, 1.881, -4.893], [-4.874, 4.675, -4.927], [-6.47, 1.857, -4.92], [-1.632, 4.683, -4.914], [-3.266, 1.869, -4.897], [-8.097, 4.675, -2.929], [0.0, 1.87, -2.929], [-4.858, 4.675, -2.929], [-6.478, 1.87, -2.929], [-1.619, 4.675, -2.929], [-3.239, 1.87, -2.929], [-6.478, 0.0, -2.296], [-8.097, 2.805, -2.296], [-3.239, 0.0, -2.296], [-4.858, 2.805, -2.296], [0.0, 0.0, -2.296], [-1.619, 2.805, -2.296], [-6.478, 0.0, -0.316], [-8.097, 2.805, -0.316], [-3.239, 0.0, -0.316], [-4.858, 2.805, -0.316], [0.0, 0.0, -0.316], [-1.619, 2.805, -0.316], [-8.097, 4.675, 0.316], [0.0, 1.87, 0.316], [-4.858, 4.675, 0.316], [-6.478, 1.87, 0.316], [-1.619, 4.675, 0.316], [-3.239, 1.87, 0.316], [-8.097, 4.675, 2.296], [0.0, 1.87, 2.296], [-4.858, 4.675, 2.296], [-6.478, 1.87, 2.296], [-1.619, 4.675, 2.296], [-3.239, 1.87, 2.296], [-6.478, 0.0, 2.929], [-8.097, 2.805, 2.929], [-3.239, 0.0, 2.929], [-4.858, 2.805, 2.929], [0.0, 0.0, 2.929], [-1.619, 2.805, 2.929], [-6.455, 0.008, 4.926], [-8.1, 2.791, 4.984], [-3.261, -0.015, 4.9], [-4.878, 2.802, 4.928], [0.008, 0.03, 4.929], [-1.613, 2.793, 4.969], [-8.082, 4.696, 5.457], [-0.001, 1.864, 5.56], [-4.857, 4.66, 5.546], [-6.462, 1.851, 5.548], [-1.626, 4.706, 5.437], [-3.272, 1.843, 5.462], [-9.714, -0.15, 8.152], [-4.829, 2.762, 8.172], [-8.078, 4.736, 7.446], [-1.633, 4.752, 7.421], [-3.279, 1.804, 7.466], [-1.764, 2.891, 7.84], [-6.456, 1.834, 7.611], [-8.028, 2.882, 7.961], [-0.026, 1.87, 7.749], [-6.453, -0.046, 8.175], [-4.828, 4.633, 7.532], [-3.232, -0.003, 8.174], [-0.141, 2.002, 9.501], [-4.816, 4.4, 10.38], [-1.426, 3.026, 9.84], [-8.712, 3.165, 9.895], [-6.321, 4.701, 9.971], [-0.269, 3.727, 10.751], [-0.179, 0.495, 10.038], [-3.285, 5.109, 10.128], [-7.343, 3.606, 10.598], [-2.78, 3.537, 10.529], [-4.282, 2.891, 10.129], [-6.576, 2.31, 11.186], [-1.595, 0.218, 11.417], [-5.008, 2.115, 11.343], [-6.407, 0.082, 11.68], [-3.884, 0.19, 11.831], [-8.978, 0.157, 11.707], [-7.656, 1.81, 12.267], [-2.705, 1.908, 12.385], [-0.369, 1.894, 12.435], [-3.97, 3.607, 12.874], [-1.564, 3.656, 12.751], [-6.397, 3.529, 12.838], [-8.858, 3.649, 12.848], [-5.244, 5.244, 13.474], [-7.594, 5.281, 13.442], [-0.397, 5.329, 13.45], [-2.746, 5.312, 13.519], [-4.065, 1.395, 13.932], [-6.401, 1.348, 14.03], [-8.834, 1.347, 14.038], [-1.575, 1.381, 14.075], [-5.222, 3.066, 14.647], [-7.627, 3.04, 14.605], [-0.351, 3.056, 14.579], [-2.778, 3.058, 14.599], [-6.43, 4.723, 15.207], [-8.853, 4.733, 15.211], [-1.562, 4.748, 15.225], [-3.998, 4.734, 15.217], [-5.204, 0.813, 15.798], [-7.62, 0.814, 15.79], [-0.339, 0.815, 15.798], [-2.828, 0.828, 15.758], [-6.427, 2.5, 16.388], [-8.852, 2.503, 16.366], [-1.572, 2.504, 16.363], [-3.997, 2.512, 16.382], [-5.216, 4.191, 16.974], [-7.636, 4.185, 16.981], [-0.348, 4.185, 16.988], [-2.788, 4.187, 16.976], [-6.426, 0.271, 17.562], [-8.847, 0.264, 17.546], [-1.58, 0.271, 17.538], [-3.996, 0.269, 17.56], [-5.202, 1.96, 18.127], [-7.647, 1.959, 18.136], [-0.36, 1.959, 18.124], [-2.775, 1.953, 18.15], [-6.419, 3.64, 18.743], [-8.848, 3.627, 18.751], [-1.582, 3.634, 18.724], [-4.003, 3.644, 18.748], [-5.219, 5.352, 19.324], [-7.623, 5.333, 19.317], [-0.38, 5.326, 19.234], [-2.77, 5.344, 19.325]]}, "structure_relaxed_in_r2scan": {"lattice_angstrom": [[0.0, 5.61, 0.0], [-9.716, 0.0, 0.0], [4.5, -0.416, 35.233]], "species": ["Co", "Co", "Co", "Co", "Be", "Be", "Be", "Be", "Co", "Co", "Co", "Co", "Be", "Be", "Be", "Be", "Co", "Co", "Co", "Be", "Be", "Be", "Zn", "O", "O", "O", "O", "O", "O", "Zn", "Zn", "Zn", "Zn", "Be", "O", "O", "O", "O", "O", "O", "Zn", "Zn", "Zn", "Zn", "Zn", "Zn", "O", "O", "O", "O", "O", "O", "Zn", "Zn", "Zn", "Zn", "Zn", "Zn", "O", "O", "O", "O", "O", "O", "Zn", "Zn", "Zn", "Zn", "Zn", "Zn", "O", "O", "O", "O", "O", "O", "Zn", "Zn", "Zn", "Zn", "Zn", "Zn", "O", "O", "O", "O", "O", "O", "Zn", "Zn", "Zn", "Zn", "Zn", "Zn", "O", "O", "O", "O", "O", "O", "Zn", "Zn", "Zn", "Zn", "Zn", "Zn", "Zn", "Zn", "O", "O", "O", "Zn", "O", "Zn", "O", "Zn", "O", "Zn", "Be", "Be", "O", "O", "O", "Be", "O", "O", "Be", "Be", "O", "O", "Co", "Be", "Co", "Co", "Co", "Be", "Be", "Be", "Co", "Co", "Co", "Co", "Be", "Be", "Be", "Be", "Co", "Co", "Co", "Co", "Be", "Be", "Be", "Be", "Co", "Co", "Co", "Co", "Be", "Be", "Be", "Be", "Co", "Co", "Co", "Co", "Be", "Be", "Be", "Be", "Co", "Co", "Co", "Co", "Be", "Be", "Be", "Be", "Co", "Co", "Co", "Co", "Be", "Be", "Be", "Be"], "cartesian_positions_angstrom": [[-1.174, 2.1, -15.032], [-8.429, 2.06, -15.034], [-3.621, 2.009, -14.984], [-5.925, 2.0, -14.914], [-4.777, 3.723, -14.382], [-7.212, 3.713, -14.411], [-2.446, 3.703, -14.178], [-9.645, 3.727, -14.29], [-3.69, 5.54, -13.845], [-5.943, 5.46, -13.732], [-8.399, 5.419, -13.75], [-1.202, 5.407, -13.747], [-2.297, 1.55, -13.36], [-7.282, 1.57, -13.309], [-9.649, 1.525, -13.368], [-4.737, 1.648, -12.853], [-6.034, 3.365, -12.53], [-1.119, 3.171, -12.4], [-8.377, 3.277, -12.432], [-2.464, 5.308, -12.097], [-7.222, 5.347, -11.97], [-9.676, 5.305, -11.972], [-4.856, 5.226, -11.458], [-4.9, 2.09, -11.306], [-3.03, 5.508, -10.687], [-1.594, 2.756, -10.611], [-6.914, 5.566, -10.496], [-8.14, 3.122, -10.446], [-9.555, 5.488, -10.424], [-6.587, 1.9, -10.141], [-3.273, 1.845, -10.15], [-9.627, 1.851, -10.042], [-1.527, 4.567, -9.822], [-8.142, 4.679, -9.816], [-6.466, 1.89, -8.187], [-3.256, 1.866, -8.202], [-8.118, 4.688, -8.205], [-9.713, 1.868, -8.073], [-4.851, 4.668, -8.136], [-1.609, 4.661, -7.931], [-6.432, -0.014, -7.618], [-4.862, 2.857, -7.549], [-3.316, 5.601, -7.518], [-8.069, 2.829, -7.52], [-1.651, 2.741, -7.452], [-9.671, 0.008, -7.435], [-6.487, 0.004, -5.582], [-8.088, 2.812, -5.543], [-3.246, 0.007, -5.517], [-4.863, 2.798, -5.543], [0.016, -0.002, -5.477], [-1.626, 2.788, -5.49], [-8.067, 4.675, -4.907], [0.015, 1.879, -4.905], [-4.875, 4.675, -4.938], [-6.472, 1.855, -4.928], [-1.632, 4.678, -4.92], [-3.262, 1.865, -4.902], [-8.097, 4.675, -2.929], [0.0, 1.87, -2.929], [-4.858, 4.675, -2.929], [-6.478, 1.87, -2.929], [-1.619, 4.675, -2.929], [-3.239, 1.87, -2.929], [-6.478, 0.0, -2.296], [-8.097, 2.805, -2.296], [-3.239, 0.0, -2.296], [-4.858, 2.805, -2.296], [0.0, 0.0, -2.296], [-1.619, 2.805, -2.296], [-6.478, 0.0, -0.316], [-8.097, 2.805, -0.316], [-3.239, 0.0, -0.316], [-4.858, 2.805, -0.316], [0.0, 0.0, -0.316], [-1.619, 2.805, -0.316], [-8.097, 4.675, 0.316], [0.0, 1.87, 0.316], [-4.858, 4.675, 0.316], [-6.478, 1.87, 0.316], [-1.619, 4.675, 0.316], [-3.239, 1.87, 0.316], [-8.097, 4.675, 2.296], [0.0, 1.87, 2.296], [-4.858, 4.675, 2.296], [-6.478, 1.87, 2.296], [-1.619, 4.675, 2.296], [-3.239, 1.87, 2.296], [-6.478, 0.0, 2.929], [-8.097, 2.805, 2.929], [-3.239, 0.0, 2.929], [-4.858, 2.805, 2.929], [0.0, 0.0, 2.929], [-1.619, 2.805, 2.929], [-6.47, -0.002, 4.908], [-8.108, 2.782, 4.968], [-3.261, -0.02, 4.883], [-4.883, 2.787, 4.91], [0.0, 0.034, 4.909], [-1.612, 2.791, 4.945], [-8.1, 4.692, 5.482], [-0.011, 1.858, 5.613], [-4.862, 4.655, 5.54], [-6.469, 1.842, 5.567], [-1.625, 4.702, 5.465], [-3.266, 1.84, 5.478], [-9.732, -0.153, 8.247], [-4.839, 2.762, 8.178], [-8.114, 4.734, 7.45], [-1.638, 4.754, 7.426], [-3.273, 1.808, 7.455], [-1.776, 2.903, 7.908], [-6.465, 1.81, 7.605], [-8.028, 2.872, 7.992], [-0.044, 1.881, 7.72], [-6.469, -0.074, 8.206], [-4.843, 4.627, 7.491], [-3.243, 0.007, 8.206], [-0.146, 2.0, 9.547], [-4.81, 4.376, 10.339], [-1.396, 3.08, 9.893], [-8.677, 3.123, 9.893], [-6.315, 4.645, 9.964], [-0.184, 3.709, 10.799], [-0.186, 0.532, 10.07], [-3.391, 5.09, 10.082], [-7.327, 3.57, 10.637], [-2.794, 3.581, 10.519], [-4.253, 2.85, 10.089], [-6.514, 2.292, 11.236], [-1.459, 0.177, 11.718], [-4.934, 2.139, 11.338], [-6.35, -0.007, 11.825], [-3.816, 0.13, 12.001], [-8.879, 0.024, 11.912], [-7.563, 1.811, 12.322], [-2.623, 1.942, 12.423], [-0.269, 1.891, 12.564], [-3.894, 3.611, 12.974], [-1.481, 3.702, 12.906], [-6.286, 3.505, 13.008], [-8.766, 3.63, 12.96], [-5.18, 5.234, 13.745], [-7.526, 5.272, 13.717], [-0.284, 5.361, 13.755], [-2.645, 5.337, 13.814], [-4.072, 1.475, 14.041], [-6.302, 1.426, 14.228], [-8.69, 1.442, 14.196], [-1.512, 1.459, 14.193], [-5.149, 3.189, 14.96], [-7.557, 3.165, 14.878], [-0.276, 3.116, 14.794], [-2.703, 3.146, 14.841], [-6.364, 4.848, 15.494], [-8.784, 4.813, 15.489], [-1.472, 4.803, 15.511], [-3.92, 4.837, 15.485], [-5.134, 0.928, 16.049], [-7.585, 0.913, 16.076], [-0.256, 0.919, 15.927], [-2.732, 0.929, 15.883], [-6.38, 2.606, 16.649], [-8.828, 2.619, 16.625], [-1.481, 2.593, 16.62], [-3.889, 2.59, 16.641], [-5.136, 4.27, 17.204], [-7.585, 4.313, 17.262], [-0.272, 4.307, 17.333], [-2.709, 4.278, 17.265], [-6.32, 0.389, 17.848], [-8.81, 0.412, 17.808], [-1.541, 0.44, 17.774], [-3.91, 0.405, 17.838], [-5.144, 2.122, 18.4], [-7.585, 2.073, 18.393], [-0.285, 2.129, 18.453], [-2.712, 2.142, 18.494], [-6.363, 3.813, 19.09], [-8.728, 3.792, 19.11], [-1.513, 3.805, 19.058], [-3.978, 3.851, 19.052], [-5.172, 5.563, 19.745], [-7.553, 5.572, 19.596], [-0.313, 5.492, 19.507], [-2.711, 5.538, 19.664]]}}], "notes_on_the_results": {"notes": ["in cells 1 and 3 one or more of the contact's atoms have at least four O neighbours, as in their oxide, which the mixed layer's thickness can miss; the barrier is that of this reacted interface", "in cells 1 and 3 the two interfaces together hold much more O than the semiconductor's formula gives, as the search could add and remove atoms; a real contact with less O to draw on could have another barrier", "the relaxation of cell 2 stopped before it had settled, so those values aren't a fully relaxed interface's", "at electron barriers under 0.37 eV the Fermi level is inside r²SCAN's own conduction band, whose electrons may hold the barrier up", "in all of its cells the two crystals have mixed, so the interface isn't abrupt: the barrier there is that of the mixed layer found, and not of the contact's own crystal and face, and the interface energy includes the heat of that reaction, as far as this thin cell and short search let it go", "the search could add or remove atoms at the chemical potentials given, as if from a reservoir, and the interface energy includes what that gained; had the two crystals been their only source, with pure elements left over, the same cells would give 0.70 J/m², or less if those elements reacted in turn"]}, "run_times": ["structure search with the learned potential PET-MAD, 3 runs (122 to 258 atoms): 812 to 1,109 s each on 16 vCPUs (AMD EPYC, Intel Xeon).", "r²SCAN relaxation in our DFT code, 3 runs (122 to 258 atoms): 1,154 to 4,552 s each on 16 vCPUs (Intel Xeon).", "r²SCAN single point in our DFT code (122 atoms): 7,085 s on 16 vCPUs (Intel Xeon).", "r²SCAN single point in our DFT code, 2 runs (186 to 258 atoms): 488 to 1,052 s each on 60 vCPUs (Intel Xeon)."]}